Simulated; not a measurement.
{"material": "amorphous Si₇₇Al₁₃La₁₀ oxide", "nominal_atomic_percent": {"Al": 4.51, "La": 3.47, "O": 65.34, "Si": 26.69}, "how_its_cells_were_made": "The learned potential PET-MAD-S 1.6 cooled 6 melts of about 101 atoms (starting temperature 4000 to 4500 K) at 88 to 99 K/ps, with its pressure corrected to DFT's, to 45% of their starting temperature, and then to 300 K in a few ps. VASP, in r²SCAN+rVV10 without spin, then relaxed each glass's atoms and volume at 0 K. Springs kept the hot anions from pairing. So fast a quench leaves more disorder than a real glass has, and the composition may really crystallise or unmix.", "cell": "Number 6 of 6. One cell's values scatter about the glass's.", "atoms_in_the_cell": {"Al": 4, "La": 4, "O": 66, "Si": 27}, "structure": {"method": "A learned potential's quench, last relaxed in r²SCAN+rVV10 by our DFT code.", "cubic_cell_side_angstrom": 11.286, "positions_angstrom": {"Al": [[4.6, 4.12, 7.75], [8.15, 10.48, 6.93], [10.47, 7.5, 7.97], [1.72, 7.26, 0.08]], "La": [[3.75, 5.32, 1.85], [0.91, 5.8, 5.57], [1.33, 2.21, 7.09], [4.67, 8.24, 7.29]], "O": [[2.12, 9.51, 6.67], [10.44, 5.82, 10.96], [8.9, 9.56, 5.69], [10.22, 8.21, 3.8], [10.0, 2.08, 5.71], [3.57, 3.04, 3.55], [10.79, 1.59, 9.23], [7.82, 3.26, 5.13], [6.52, 7.23, 9.28], [7.67, 0.73, 6.24], [0.53, 8.49, 0.21], [9.74, 9.51, 1.51], [9.96, 4.62, 4.61], [1.88, 6.1, 1.32], [0.7, 10.88, 1.38], [8.54, 5.3, 6.67], [0.83, 11.04, 8.35], [5.56, 6.99, 5.65], [10.26, 2.3, 0.44], [2.9, 9.42, 9.01], [7.76, 8.59, 2.95], [1.58, 6.12, 9.79], [1.87, 0.68, 5.68], [6.01, 8.72, 1.02], [7.0, 9.38, 7.79], [0.8, 3.36, 5.05], [5.4, 1.82, 2.1], [10.54, 10.6, 10.52], [2.79, 9.9, 4.23], [9.55, 6.88, 1.86], [7.81, 6.28, 0.12], [6.23, 4.39, 7.37], [7.98, 1.98, 1.67], [7.6, 5.83, 4.25], [6.2, 2.48, 11.0], [4.85, 9.96, 5.93], [9.0, 7.87, 8.71], [3.98, 5.67, 8.39], [5.64, 5.03, 10.57], [4.43, 0.63, 4.15], [9.42, 10.87, 8.1], [9.07, 4.37, 1.46], [3.28, 8.05, 11.17], [2.82, 5.34, 4.39], [2.81, 1.07, 2.06], [10.71, 7.69, 6.23], [4.42, 3.07, 9.12], [2.94, 10.76, 0.01], [0.18, 10.03, 5.07], [5.65, 6.98, 2.96], [5.28, 4.74, 4.22], [5.28, 9.58, 3.34], [2.19, 7.0, 7.19], [3.82, 3.55, 6.24], [7.97, 4.93, 9.26], [0.41, 3.77, 9.98], [3.86, 3.6, 0.44], [7.65, 9.4, 10.36], [10.79, 5.8, 8.31], [1.7, 4.51, 7.62], [8.41, 2.87, 7.65], [10.22, 2.54, 3.04], [5.08, 9.81, 10.2], [6.6, 0.01, 0.6], [0.39, 8.54, 8.64], [1.43, 1.6, 11.1]], "Si": [[6.55, 1.57, 1.01], [6.36, 9.86, 11.21], [1.72, 10.4, 5.35], [6.01, 6.19, 4.38], [0.08, 2.31, 10.57], [6.19, 8.5, 2.6], [8.4, 2.12, 6.2], [9.22, 5.81, 0.74], [0.07, 5.32, 9.73], [9.36, 2.8, 1.67], [4.38, 10.32, 4.46], [9.29, 8.32, 2.51], [2.39, 5.83, 8.26], [10.28, 8.93, 5.25], [6.94, 5.86, 10.1], [3.52, 9.49, 10.52], [11.03, 9.82, 0.57], [4.05, 1.61, 2.94], [4.96, 3.48, 10.58], [10.61, 11.23, 9.05], [1.96, 0.45, 0.85], [10.6, 3.07, 4.52], [7.76, 4.36, 7.77], [1.51, 9.55, 8.16], [8.42, 4.79, 5.14], [7.6, 8.5, 9.01], [3.84, 4.13, 4.74]]}}, "density": {"method": "The volume that VASP's r²SCAN+rVV10 gave after the learned potential's quench.", "known_error": "It was 4% from the measured density (root mean square) in 45 oxide glasses and dense films.", "g_per_cm3": 2.86}, "thermal_conductivity": {"method": "Calculated by the harmonic theory of Allen and Feldman, in r²SCAN+rVV10 without spin, by our plane-wave PAW DFT code. That relaxed the cell's atoms again at its volume, to 0.003 eV/Å, and found its force constants by perturbation theory, at 500 eV and Γ. They were interpolated to 4×4×4 wavevectors, with the long-ranged forces of the Born charges. A mode's diffusivity sums its couplings to the others by the heat flux, and we gave that sum's delta function a Gaussian's standard deviation of 1.4 meV, which is four spacings of the lower half of the modes. The modes have Bose–Einstein statistics, and the structure is frozen at every temperature. Anharmonicity, the long free paths of sound waves, any electrons' heat and a film's interfaces are left out.", "known_error": "It usually reads low, and it failed its check on films. For about 55 bulk oxide glasses at room temperature, it gave a median 0.8 of the measured value, and 0.65 to 1.1 for eight in ten. About a quarter of those were measured as diffusivities, which we multiplied by our own heat capacities. For 19 oxide and nitride films the median was 0.8 too, but that range was 0.5 to 1.6, and it predicted the changes between one laboratory's films no better than assuming none. In–Zn and In–Ga–Zn oxides read 0.45 to 0.75, and no oxide of Hf or Zr could be checked. Other temperatures are nearly unchecked, and the cold values can be much lower still, as Si₃N₄'s was at 100 K.", "at_300_k_w_per_m_k": 0.861, "along_x_y_and_z_at_300_k_w_per_m_k": [0.829, 0.877, 0.877], "by_temperature_w_per_m_k": {"100 K": 0.431, "150 K": 0.596, "200 K": 0.713, "250 K": 0.798, "300 K": 0.861, "400 K": 0.948, "500 K": 1.0, "600 K": 1.04}}, "dielectric_response": {"method": "Perturbation theory in r²SCAN+rVV10 by our DFT code, on a shifted 2×2×2 mesh, with the ions' part from the harmonic modes at Γ. One soft mode can dominate that part in a cell.", "known_error": "These weren't themselves checked against measurements. In 356 oxide cells both constants were a median 2% above those of a method in VASP, whose static constant erred by about 25% against measured oxides. That one was 1.6 to 1.8 times too high for five of nine films with much La or Zr, and only 0.4 to 0.6 of the four highest measured constants, those of Nb₂O₅, SrTa₂O₆, LaLuO₃ and a bismuth borate.", "electronic_dielectric_constant": 2.44, "static_dielectric_constant": 6.17, "mean_born_charges_e": {"Al": 2.71, "La": 3.73, "O": -1.72, "Si": 3.25}}, "run_times": ["r²SCAN+rVV10 relaxation, perturbation theory with a field and Allen–Feldman sums in our DFT code (101 atoms): 458 s on 16 vCPUs (AMD EPYC)."]}